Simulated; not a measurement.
{"formula": "Ba2BiSbO6", "space_group": "R-3", "property": "phonon spectrum", "method": {"name": "harmonic phonons by finite displacements in r²SCAN", "program": "The DFT code for the forces and phonopy 4.13 for the interpolation, with our own scripts for the force constants and sums", "known_error": "In our tests of r²SCAN on insulators without moments, the highest optical frequency at Γ, without any longitudinal shift, was typically 1.3% from the measured one (91 crystals) and the entropy at 298 K 1.2% (62), with nine in ten within about 6 and 4%, but one soft polar mode was 30% too low."}, "notes": ["The force constants are from frozen waves at 4 distinct wavevectors, on a superlattice that is at least 12 Å across.", "The LO–TO splitting is from Born charges and ε∞ found by perturbation theory with r²SCAN.", "The sums over the modes are given whether or not the crystal survives to each temperature, and leave out anharmonicity and thermal expansion.", "An instability between the calculated wavevectors could be missed, as could a weak one to a uniform strain.", "The Debye temperature is that of a Debye spectrum with the same mean frequency, and can lie far from the usual one, which rests on the sound waves.", "Wavevectors q are in the reciprocal axes of the conventional cell.", "The vibrations are calculated without spin–orbit coupling, which can shift them with such heavy atoms.", "The remaining notes are on the crystal's structure and ground state.", "With spin–orbit coupling a gap in r²SCAN is usually too narrow, so it needn't be nearer the real one than the gap without."], "caution": "Some of these results are doubtful; see the notes after them.", "structure": {"cell": {"a": 6.08, "c": 14.73}, "sites": [["Ba", "6c", 0, 0, 0.251], ["Bi", "3a", 0, 0, 0], ["Sb", "3b", 0, 0, 0.5], ["O", "18f", 0.027, 0.4679, 0.2448]], "relaxed_in": "r²SCAN", "starting_structure": "a measured one from the Crystallography Open Database"}, "values": {"has_imaginary_modes": false, "highest_frequency_cm-1": 687, "optical_frequencies_at_gamma_cm-1": [25, 25, 93, 96, 112, 112, 112, 112, 140, 144, 144, 150, 211, 211, 252, 299, 309, 309, 329, 349, 349, 504, 511, 511, 526, 526, 685], "frequencies_at_zone_boundary_cm-1": {"q = (1/2, 0, 1/2)": [39, 61, 65, 75, 81, 86, 92, 94, 129, 131, 140, 148, 149, 168, 180, 206, 242, 268, 308, 318, 318, 336, 374, 399, 401, 405, 577, 580, 657, 684], "q = (0, 0, 3/2)": [54, 54, 68, 87, 87, 89, 115, 115, 137, 137, 139, 147, 147, 161, 176, 241, 241, 248, 321, 321, 334, 334, 359, 381, 403, 403, 580, 580, 655, 685], "q = (0, 1/2, 1)": [57, 62, 65, 73, 82, 92, 93, 95, 99, 127, 129, 131, 148, 148, 190, 226, 232, 256, 310, 319, 326, 328, 386, 391, 505, 508, 512, 529, 650, 676]}, "dispersion_cm-1": {"(ζ, 0, 0)": {"ζ = 0": [0, 0, 0, 25, 25, 93, 96, 112, 112, 112, 115, 140, 144, 150, 205, 211, 222, 252, 299, 309, 329, 349, 349, 380, 504, 511, 526, 526, 649, 685], "ζ = 3/4*": [48, 57, 68, 75, 85, 92, 103, 107, 109, 130, 134, 144, 158, 165, 178, 223, 242, 257, 308, 314, 329, 339, 372, 382, 407, 497, 500, 588, 665, 680], "ζ = 3/2": [57, 62, 65, 73, 82, 92, 93, 95, 99, 127, 129, 131, 148, 148, 190, 226, 232, 256, 310, 319, 326, 328, 386, 391, 505, 508, 512, 529, 650, 676]}, "(ζ, ζ, 0)": {"ζ = 0": [0, 0, 0, 25, 25, 93, 96, 112, 112, 112, 115, 140, 144, 150, 205, 211, 222, 252, 299, 309, 329, 349, 349, 380, 504, 511, 526, 526, 649, 685], "ζ = 1/3*": [43, 57, 65, 71, 78, 89, 103, 110, 117, 127, 131, 138, 145, 161, 184, 223, 236, 265, 310, 315, 321, 334, 387, 388, 424, 498, 504, 574, 668, 676], "ζ = 1/2": [57, 62, 65, 73, 82, 92, 93, 95, 99, 127, 129, 131, 148, 148, 190, 226, 232, 256, 310, 319, 326, 328, 386, 391, 505, 508, 512, 529, 650, 676]}, "(0, 0, ζ)": {"ζ = 0": [0, 0, 0, 25, 25, 93, 110, 112, 112, 112, 112, 144, 144, 150, 209, 211, 211, 256, 309, 309, 329, 349, 349, 360, 511, 511, 526, 526, 646, 685], "ζ = 3/4*": [39, 39, 70, 70, 76, 88, 107, 109, 109, 121, 121, 148, 148, 151, 199, 226, 226, 251, 311, 311, 345, 345, 345, 371, 443, 443, 567, 567, 649, 686], "ζ = 3/2": [54, 54, 68, 87, 87, 89, 115, 115, 137, 137, 139, 147, 147, 161, 176, 241, 241, 248, 321, 321, 334, 334, 359, 381, 403, 403, 580, 580, 655, 685]}}, "density_of_states": {"bin_width_cm-1": 40, "percent_of_modes": [1, 14, 16, 13, 5, 6, 4, 6, 7, 6, 2, 2, 3, 2, 3, 0, 5, 2]}, "mean_frequency_cm-1": 257, "mean_frequency_by_element_cm-1": {"Ba": 94, "Bi": 111, "Sb": 238, "O": 339}, "debye_temperature_of_the_mean_frequency_K": 494, "widest_gap_cm-1": 58, "branch_groups": [{"branches": 18, "range_cm-1": [0, 268], "kinetic_energy_percent": {"O": 41, "Ba": 33, "Bi": 16}}, {"branches": 10, "range_cm-1": [299, 588], "kinetic_energy_percent": {"O": 86, "Sb": 13}}, {"branches": 2, "range_cm-1": [646, 687], "kinetic_energy_percent": {"O": 97}}], "zero_point_energy_meV_per_atom": 47.9, "vibrational_free_energy_meV_per_atom": {"50 K": 47, "100 K": 44, "200 K": 28, "298 K": 2, "600 K": -114, "1000 K": -326}, "vibrational_entropy_J_per_K_mol_atoms": {"50 K": 3.6, "100 K": 10.0, "200 K": 20.6, "298 K": 28.6, "600 K": 44.5, "1000 K": 56.9}, "isochoric_heat_capacity_J_per_K_mol_atoms": {"50 K": 6.4, "100 K": 12.2, "200 K": 18.4, "298 K": 21.2, "600 K": 23.8, "1000 K": 24.5}, "isochoric_specific_heat_at_298_K_J_per_g_K": 0.303, "mean_on_site_force_constant_N_per_m": {"Ba": 88, "Bi": 192, "Sb": 532, "O": 139}, "rms_displacement_along_one_axis_at_298_K_Å": null, "rms_displacement_along_one_axis_at_0_K_Å": null, "rms_displacement_by_axis_at_298_K_Å": null}, "ground_state": {"method": "r²SCAN", "program": "dft", "energy_above_hull_meV_per_atom": 0, "magnetic_order": "none"}, "notes_on_the_results": {"notes": ["No mode is imaginary at the wavevectors that were calculated. Between them the interpolation dips to 8i cm⁻¹ in a few modes, which is probably its own error.", "The optical frequencies at Γ are without the shift of the longitudinal modes, which takes none above the highest.", "The zone's boundary is listed only where a wave doubles the cell. The softest mode there has 49% of its kinetic energy on Ba, 32% on Bi and 20% on O, and moves the atoms mostly perpendicular to c. O moves furthest.", "The displacements are unsettled and may be far off, and the sums at 50 to 200 K are less sure than the rest, since they rest on the longest waves, which the interpolation makes too soft.", "The dispersion's lines are in the reciprocal axes of the conventional cell, and run from Γ up to the wave that doubles the primitive cell. A point with * is interpolated, which is least sure for the lowest branches, and can make a real mode imaginary. At ζ = 0 the longitudinal modes have their shift for that direction. Here the interpolation may well make the lowest modes too soft.", "The remaining notes are on the crystal's structure and ground state.", "Without spin–orbit coupling, a wide gap in r²SCAN of an oxide of Bi is typically within about 10% of the measured edge of absorption."]}, "run_times": {"this_property": ["r²SCAN single point (10 atoms, 6×6×6 k-mesh): 14 s on 4 vCPUs (AMD EPYC).", "r²SCAN single point, 50 runs: from 8 s (10 atoms, 6×6×6 k-mesh) to 38 s (20 atoms, 108 k-points) on 16 vCPUs, summing to 15 min.", "r²SCAN DFPT permittivity and Born charges with their ground state (10 atoms, 4×4×4 k-mesh, further k-points of its own for the field's response): 25 s on 16 vCPUs (AMD EPYC).", "phonopy, phonon spectrum and thermal properties from given force constants (10 atoms): 2 s on 4 vCPUs (AMD EPYC).", "phonopy, phonon density of states from given force constants (10 atoms): 2 s on 4 vCPUs (AMD EPYC).", "phonopy, phonon dispersion from given force constants (10 atoms): 1 s on 4 vCPUs (AMD EPYC).", "Together these used 4.0 vCPU-hours."]}}